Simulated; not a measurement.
{"formula": "CuInHfSeS2", "space_group": "Cmcm", "property": "elastic stiffness", "method": {"name": "r²SCAN, from the stresses under strains of about 1% with the atoms relaxed, at 0 K", "program": "dft", "known_error": "In our tests of r²SCAN on semiconductors and insulators without moments, the bulk modulus was typically 6% from the measured one (167 crystals), and the shear modulus 4%, mostly too high (57)."}, "notes": ["The constants are the independent ones, in Voigt's notation, with x along a and y in the plane of a and b.", "The values leave out spin–orbit coupling.", "The remaining notes are on the crystal's structure and ground state.", "r²SCAN puts Cu's and Ag's filled d levels too high, so such a compound's gap is typically 0.6 to 1.1 eV too narrow, and can close."], "structure": {"cell": {"a": 3.715, "b": 14.321, "c": 9.993}, "sites": [["Cu", "4c", 0, 0.4604, 0.25], ["In", "4c", 0, 0.7548, 0.25], ["Hf", "4a", 0, 0, 0], ["Se", "4c", 0, 0.072, 0.25], ["S", "8f", 0, 0.3815, 0.0532]], "relaxed_in": "r²SCAN", "starting_structure": "a calculated one from the Open Quantum Materials Database"}, "values": {"bulk_modulus_GPa": null, "shear_modulus_GPa": null, "young_modulus_GPa": null, "poisson_ratio": null, "elastically_stable": false, "elastic_constants_GPa": {"C11": 115, "C12": 20.2, "C13": 15.6, "C22": 47.1, "C23": 17.9, "C33": 128, "C44": -3.9, "C55": 31.6, "C66": 16.1}, "density_g_per_cm3": 6.25}, "ground_state": {"method": "r²SCAN", "program": "dft", "energy_above_hull_meV_per_atom": 105, "magnetic_order": "none"}, "notes_on_the_results": {"notes": ["The crystal is mechanically unstable, and has no moduli: the strain ε₄ lowers its energy."]}, "run_times": {"this_property": ["r²SCAN relaxation in a fixed cell for the elastic constants, 7 runs (12 atoms, 240 k-points): from 8 s (1 step) to 39 s (5 steps) on 16 vCPUs (AMD EPYC), summing to 3.2 min.", "r²SCAN single point for the elastic constants (12 atoms, 240 k-points): 27 s on 4 vCPUs (Intel Xeon).", "Together these used 53 vCPU-minutes."]}}